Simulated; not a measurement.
{"fragment": "SiClOC(CH3)(CHC(CH3)(O))", "formula": "SiC5H7O2Cl", "face": "MnP-type RhSi(011)", "about": "Part of a network of reactions for the thermal atomic layer deposition of RhSi on itself. The slab was cut from the crystal at rev-vdW-DF2's lattice (a = 5.570, b = 3.107, c = 6.393 Å), and is 7.0 Å thick, with its lowest 50% of atoms held and Si outermost. In rev-vdW-DF2 it had the lowest surface energy of 38 endings of 9 low-index faces that aren't polar, each in its smallest cell, at chemical potentials midway between those of the film's equilibria with its two neighbouring solids. In rev-vdW-DF2's tests of this slab with Cl, CO and an adatom, a finer k-mesh than the energies' moved an energy of adsorption by up to 0.02 eV (1.2%), and more held layers by 0.05 eV (3.8%), where the percentages are of those energies' mean size. The film is taken to be this form of the crystal, though it may grow in another, or be amorphous.", "method": "Plane-wave PAW DFT. rev-vdW-DF2 made the structures and vibrations, from starts that learned potentials proposed, and r²SCAN+rVV10, optB88-vdW and RPBE are single points on those structures. optB88-vdW is close kin to rev-vdW-DF2, so their agreement shows little, and RPBE has no dispersion, so it binds large fragments too weakly. A star marks what is adsorbed. Each fragment is alone in its cell on a clean face, where a film that grows is crowded and rough. Energies are electronic, with no zero-point energy unless they say so. The slab is Rh48Si48, with its lowest 48 atoms held, in a cell of 1.58 nm² by 25 Å, with a dipole correction. Its k-mesh is 2×2 shifted for structures and 2×2 shifted for energies, which are extrapolated from a Gaussian smearing of 0.2 eV. Each energy had a search for lower electronic states. rev-vdW-DF2's also tested for a magnet, and the other methods have spin only where it found one. Free molecules and solids were relaxed in rev-vdW-DF2 too, in cells and meshes of their own, and each method has one cutoff for them and the slab. Atoms count as bonded within 1.22 times the sum of their covalent radii plus 0.1 Å, and hollows of different stacking aren't told apart. Wavenumbers are with the slab held still, so by the reduced mass the stretch of a bond to one of its atoms is too low, by up to about half where that atom is much the lighter.", "search": "The learned potential PET-MAD relaxed 112 starts, which were made by docking it at random sites. It then tried 96 changes to the lowest. Another learned potential relaxed 144 more starts. DFT relaxed 3 of the proposed structures.", "known_errors": ["Against 9 binding energies of H, O and small molecules on Ru, Rh and Ir, derived from measurements, the mean absolute error was 0.33 eV (29% of the mean size) in rev-vdW-DF2, 0.49 (43%) in r²SCAN+rVV10, 0.33 (29%) in optB88-vdW and 0.29 (25%) in RPBE. In rev-vdW-DF2, all of them were too strong. RPBE's error is mostly that of NH₃ and two alkanes, which it binds too weakly or not at all. In rev-vdW-DF2, 7 differences between them of over 0.2 eV (0.61 on average) were 25% off, and 100% had the right sign. So rev-vdW-DF2 missed our pass mark (0.2 eV and 25%, with differences under 50% off and 85% right in sign). Trends between faces are barely tested. No measured case had a halogen, a precursor or a large ligand, or was on Mo or a compound.", "A random 75 early fragments were searched again, about three times as hard and from another seed. In rev-vdW-DF2 that found a state over 0.1 eV lower (3% of a mean formation energy) in 6 of them, by at most 0.8 eV. The larger ones among them had had about 50 to 65 starts on PET-MAD, where later ones have 112."], "first_starts_that_became_something_else_on_PET-MAD": {"cyclo[C(CH3)CHC(CH3)OSiClO]*": 11, "SiOC(CH3)(CHC(CH3)(O))* + Cl*": 3, "acac* + Cl* + Si*": 2, "acac* + SiCl*": 1, "others": 2}, "formation_energy_eV": {"reaction": "5 CH4(g) + 2 H2O(g) + SiH4(g) + HCl(g) → SiClOC(CH3)(CHC(CH3)(O))* + 11 H2(g)", "rev-vdW-DF2": 1.13, "r²SCAN+rVV10": 1.51, "optB88-vdW": 0.95, "RPBE": 3.98, "range": "3.03 eV, 160% of their mean size (0.56 eV without RPBE)", "signs": "agree"}, "in_rev-vdW-DF2": {"bonded": "O to 1 Si; C to 1 Si; Si to 2 Rh", "bonds_to_the_slab_Å": {"O6–Si(s)": [1.7], "C9–Si(s)": [1.96], "Si15–Rh(s)": [2.31, 2.42]}, "own_bonds_Å": {"C1–C5": 1.5, "C5–O6": 1.38, "C5–C7": 1.36, "C7–C9": 1.51, "C9–C10": 1.52, "C9–O14": 1.45, "O14–Si15": 1.65, "Si15–Cl16": 2.1}, "bader_charge_e": -0.92, "bader_charges_e": {"C1": 0.03, "C5": 0.48, "O6": -1.35, "C7": -0.05, "C9": -0.1, "C10": 0.04, "O14": -1.3, "Si15": 1.94, "Cl16": -0.72}, "work_function_eV": {"clean": 4.84, "with_it": 4.8}, "d_band_centre_of_the_bonded_atoms_when_clean_eV": -2.06, "largest_move_of_a_slab_atom_Å": 0.22, "poses_and_their_eV_above_it_on_the_structures_mesh": [["O to 1 Si; C to 1 Si; Si to 2 Rh", 0.0], ["O to 1 Si; C to 1 Si; Si to 2 Rh", 0.11], ["O to 1 Si; C to 1 Si; Si to 2 Rh", 0.28]], "structure_Å": "C1 0.00 0.00 2.88; H2 -0.19 0.74 2.08; H3 0.51 0.53 3.70; H4 -0.96 -0.39 3.24; C5 0.89 -1.09 2.36; O6 2.09 -0.61 1.89; C7 0.56 -2.41 2.46; H8 -0.44 -2.60 2.86; C9 1.33 -3.67 2.13; C10 0.82 -4.85 2.95; H11 -0.25 -5.01 2.78; H12 0.99 -4.67 4.02; H13 1.36 -5.77 2.66; O14 2.74 -3.53 2.41; Si15 3.85 -3.21 1.24; Cl16 5.26 -2.18 2.40; Si(s) 2.29 -0.49 0.21; Si(s) 0.97 -3.84 0.21; Rh(s) 2.93 -2.65 -0.81; Rh(s) 4.91 -4.61 -0.43"}, "run_times": ["a search for a fragment's poses with the learned potential PET-MAD (112 atoms): 811 s on 16 vCPUs (AMD EPYC).", "relaxations with a learned potential, and not DFT (112 atoms): 31 s on one shared H100.", "rev-vdW-DF2 relaxation of a slab, 4 runs (96 to 112 atoms): 34 to 163 s each on 16 vCPUs (AMD EPYC).", "rev-vdW-DF2 single point on a slab, with a search for lower electronic states, 3 runs (96 to 112 atoms): 30 to 330 s each on 16 vCPUs (AMD EPYC).", "r²SCAN+rVV10 single point on a slab, with a search for lower electronic states, 2 runs (96 to 112 atoms): 138 to 148 s each on 16 vCPUs (AMD EPYC).", "optB88-vdW single point on a slab, with a search for lower electronic states, 2 runs (96 to 112 atoms): 26 to 47 s each on 16 vCPUs (AMD EPYC).", "RPBE single point on a slab, with a search for lower electronic states, 2 runs (96 to 112 atoms): 19 to 51 s each on 16 vCPUs (AMD EPYC).", "rev-vdW-DF2 force constants of an adsorbate by finite differences in the DFT code, 3 runs (112 atoms): 565 to 1,462 s each on 16 vCPUs (AMD EPYC, Intel Xeon)."]}